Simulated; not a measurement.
{"formula": "Ce2MgSi2", "space_group": "P4/mbm", "property": "magnetic ground state among collinear orders", "method": {"name": "r²SCAN", "program": "dft", "known_error": "On compounds of Ce, Yb and the actinides in our tests, it told rightly whether a magnet has a net moment or is an antiferromagnet in 29 of 41, and gave moments to 30 of 43 that have no magnetic order."}, "notes": ["The moments are spins alone, and a site's is that within a sphere whose radius is about 0.4 of its atom's shortest bond.", "The polarisation is averaged over about 0.1 eV.", "r²SCAN leaves the 4f electron of trivalent Ce at the Fermi level, which can make an insulator a metal. A partly filled 4f shell has several states in r²SCAN, and a calculation can end in one that is up to 0.1 eV per atom above the lowest.", "r²SCAN can give a metal moments that are too large, or that the real one lacks, and can choose the wrong order.", "The moment on Ce is the spin alone, without the orbital moment, which opposes the spin and is usually larger."], "caution": "Some of these results are doubtful; see the notes after them.", "values": {"magnetic_order": "ferrimagnetic", "kind_of_order_is_decided_in_this_method": false, "net_moment_μB_per_formula_unit": 0.98, "magnetisation_T": 0.095, "site_moments_μB": {"Ce": [0.9, -0.91]}, "spin_polarisation_at_fermi_level_percent": 16, "list_of_orders_from_another_structure_or_filling": [{"order": "spins opposed in none of the Ce–Ce pairs at 3.76 Å, none at 3.83 Å, half at 4.34 Å and none at 5.42 Å", "energy_meV_per_magnetic_atom": -36}, {"order": "spins opposed in all of the Ce–Ce pairs at 3.76 Å, half at 3.83 Å, none at 4.34 Å and all at 5.42 Å", "energy_meV_per_magnetic_atom": -2.2}, {"order": "spins opposed in none of the Ce–Ce pairs at 3.76 Å, half at 3.83 Å, none at 4.34 Å and all at 5.42 Å", "energy_meV_per_magnetic_atom": -1.6}, {"order": "the ground state's order (spins opposed in half of the Ce–Ce pairs at 3.76 Å, half at 3.83 Å, none at 4.34 Å and half at 5.42 Å)", "energy_meV_per_magnetic_atom": -1.0}, {"order": "parallel spins", "energy_meV_per_magnetic_atom": 0}]}, "structure": {"cell": {"a": 7.412, "c": 4.371}, "sites": [["Ce", "4g", 0.18, 0.68, 0], ["Mg", "2b", 0, 0, 0.5], ["Si", "4h", 0.3858, 0.8858, 0.5]], "relaxed_in": "r²SCAN", "starting_structure": "a calculated one from the Materials Project"}, "measured": ["The measured magnetic order is antiferromagnetic, with k = (0, 0, 0), at 2 K, by neutron diffraction, on a single crystal (Valenta et al., Experimental Report 5-41-834, 2016).", "The measured ordered moment of its Ce atoms is 1.4 μB, at 2 K, by neutron diffraction, on a single crystal (Valenta et al., Experimental Report 5-41-834, 2016). In Ce the orbital moment opposes the spin and is often the larger, so the measured moment can't be compared with a calculated spin, and any nearness of the two is chance.", "A real order can be non-collinear, or repeat over a longer distance than any of the few arrangements that are calculated.", "An ordered moment that is measured by neutrons includes the orbital part, and in an antiferromagnet is lowered by zero-point fluctuations of the spins, while a calculated one is the spin within a sphere."], "ground_state": {"method": "r²SCAN", "program": "dft", "energy_above_hull_meV_per_atom": 0}, "notes_on_the_results": {"notes": ["By their coarse meshes of k-points, the list's energies can be several meV off.", "The magnetic order is undecided, since the lowest states are too close to rank with confidence. One of them has a net moment of 2.0 μB per formula unit, and the values are for another. Spins are opposed in half of the Ce–Ce pairs at 3.77 Å and in half at 3.85 Å.", "This is the lowest state found from 13 collinear starts. The list's distances and energies, per Ce, are from rougher runs with fewer k-points, on the structure to which parallel spins first relaxed. With the two compared states relaxed and with the full k-points, this state lies 0.1 meV per Ce below parallel spins. The order that is lowest in the list ends 2.1 meV per Ce above this one. The list leaves out further states, from +0.1 up.", "Parallel spins gain 42 meV per Ce by a distortion that changes the crystal's symmetry, to which an opposed order led, and the comparison allows for that. Much of that gain may come from another filling of the f orbitals, and not from the atoms' moves.", "The list is from before parallel spins gained 42 meV per Ce, so its differences hold much of that gain, and aren't couplings of the spins."]}}